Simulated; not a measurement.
{"formula": "C10H8BrN3O2", "space_group": "P-1", "property": "spin–orbit splittings at the band edges", "method": {"name": "r²SCAN with spin–orbit coupling", "program": "dft", "known_error": "In our tests on 11 semiconductors with no atom heavier than tellurium, r²SCAN's split-off energies were typically 5% under the measured ones (in Carrier and Wei, arXiv:cond-mat/0403409), while its gaps are usually too narrow, and its spin splittings have had only one test against measurement (Sakano et al., arXiv:1205.3005)."}, "notes": ["The bands, and so the gap, were made self-consistent with spin–orbit coupling, with no atom moved.", "The crystal has an inversion, which with time reversal keeps every level twofold, so no band's spins are split.", "Coordinates of k are in the reciprocal axes of the conventional cell.", "The remaining notes are on the crystal's structure and ground state.", "In a crystal of molecules, the gap in r²SCAN+rVV10 was typically 35 to 45% narrower than by G₀W₀ in our tests."], "structure": {"cell": {"a": 6.737, "b": 6.89, "c": 11.146, "alpha": 107.37, "beta": 94.34, "gamma": 91.09}, "sites": [["C", "2i", 0.0038, 0.1865, 0.417], ["C", "2i", 0.0159, 0.0287, 0.3063], ["C", "2i", 0.1762, 0.2785, 0.49], ["C", "2i", 0.1902, 0.5233, 0.2566], ["C", "2i", 0.2027, 0.9665, 0.2697], ["C", "2i", 0.2157, 0.5982, 0.1472], ["C", "2i", 0.2499, 0.8199, 0.0401], ["C", "2i", 0.2673, 0.6211, 0.9656], ["C", "2i", 0.3621, 0.2125, 0.4526], ["C", "2i", 0.3768, 0.056, 0.3416], ["H", "2i", 0.1164, 0.0457, 0.7516], ["H", "2i", 0.1416, 0.7626, 0.5546], ["H", "2i", 0.123, 0.6373, 0.3305], ["H", "2i", 0.0971, 0.3835, 0.2281], ["H", "2i", 0.1682, 0.401, 0.5768], ["H", "2i", 0.3346, 0.4876, 0.2947], ["H", "2i", 0.4802, 0.9975, 0.6899], ["H", "2i", 0.5042, 0.7164, 0.4894], ["O", "2i", 0.3207, 0.6779, 0.7793], ["O", "2i", 0.329, 0.3677, 0.7902], ["N", "2i", 0.2176, 0.8025, 0.1563], ["N", "2i", 0.2455, 0.4874, 0.0326], ["N", "2i", 0.3077, 0.5517, 0.8377], ["Br", "2i", 0.2564, 0.072, 0.0135]], "relaxed_in": "r²SCAN+rVV10", "starting_structure": "a measured one from the Crystallography Open Database"}, "values": {"r²SCAN_gap_without_the_coupling_eV": 2.56, "r²SCAN_gap_with_the_coupling_eV": 2.56, "valence_top_at": "near k = (0.04, −0.29, 0.58)", "conduction_bottom_at": "near k = (0.33, 0.37, −0.17)", "valence_spin_splitting_meV": 0, "valence_spin_splitting_coefficient_α_eV_Å": 0, "conduction_spin_splitting_meV": 0, "conduction_spin_splitting_coefficient_α_eV_Å": 0}, "ground_state": {"method": "r²SCAN+rVV10", "program": "dft", "energy_above_hull_meV_per_atom": 411, "magnetic_order": "none"}, "notes_on_the_results": {"notes": ["Without the coupling, neither edge is a threefold level that lies clear of the other bands, so no split-off energy is given.", "The remaining notes are on the crystal's structure and ground state.", "Its volume ends 5% smaller than in the measured structure from which it began. The calculation leaves out thermal and zero-point expansion."]}, "run_times": {"this_property": ["r²SCAN single point, 2 runs (48 atoms): 7 s (24 k-points) and 19 s (90 k-points) on 16 vCPUs (AMD EPYC).", "r²SCAN single point with band energies, 3 runs (48 atoms, 24 k-points): from 15 s (bands at 45 k-points) to 21 s (bands at 111 k-points) on 16 vCPUs (AMD EPYC), summing to 53 s.", "r²SCAN+SOC single point with band energies (48 atoms, 24 k-points, with a search for the band edges over many further k-points): 24 s on 16 vCPUs (Intel Xeon).", "Together these used 27 vCPU-minutes."]}}